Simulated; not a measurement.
{"material": "amorphous Ta₉₁Ti₉ oxide", "nominal_atomic_percent": {"O": 71.06, "Ta": 26.34, "Ti": 2.6}, "how_its_cells_were_made": "The learned potential PET-MAD-S 1.6 cooled 6 melts of about 99 atoms (starting temperature 3700 to 4500 K) at 81 to 99 K/ps, with its pressure corrected to DFT's, to 45% of their starting temperature, and then to 300 K in a few ps. VASP, in r²SCAN+rVV10 without spin, then relaxed each glass's atoms and volume at 0 K. Springs kept the hot anions from pairing. So fast a quench leaves more disorder than a real glass has, and the composition may really crystallise or unmix.", "cell": "Number 5 of 6. One cell's values scatter about the glass's.", "atoms_in_the_cell": {"O": 71, "Ta": 26, "Ti": 3}, "structure": {"method": "A learned potential's quench, last relaxed in r²SCAN+rVV10 by our DFT code.", "cubic_cell_side_angstrom": 11.23, "positions_angstrom": {"O": [[7.86, 4.81, 8.89], [1.43, 3.1, 6.47], [6.8, 7.61, 4.17], [4.21, 10.7, 10.63], [3.03, 5.07, 7.78], [3.77, 10.08, 4.31], [10.52, 5.95, 2.64], [10.73, 4.11, 10.95], [10.81, 0.92, 6.89], [2.21, 5.42, 3.32], [0.09, 9.56, 6.3], [4.1, 6.38, 1.45], [10.69, 8.77, 8.75], [7.33, 0.39, 6.34], [5.35, 9.31, 5.98], [10.94, 0.21, 9.64], [9.35, 10.62, 4.63], [6.68, 7.68, 0.0], [5.17, 1.39, 0.84], [4.37, 7.02, 6.75], [5.13, 9.13, 1.94], [0.95, 5.76, 6.03], [4.27, 4.79, 4.92], [6.98, 10.48, 0.41], [7.59, 2.84, 6.95], [6.71, 2.09, 4.53], [8.15, 5.48, 0.59], [10.83, 9.42, 0.56], [3.88, 9.42, 8.05], [1.44, 1.56, 0.02], [5.26, 0.47, 7.62], [5.8, 6.74, 8.96], [2.24, 11.07, 5.99], [5.68, 4.81, 10.79], [8.87, 5.4, 5.68], [1.63, 7.96, 10.03], [8.82, 7.01, 9.65], [0.99, 1.62, 4.31], [11.14, 3.92, 4.34], [4.42, 1.09, 5.37], [9.39, 0.91, 0.16], [4.01, 8.2, 10.63], [1.59, 10.39, 8.5], [3.4, 2.91, 0.18], [11.08, 0.81, 2.02], [4.29, 7.33, 3.88], [6.58, 5.47, 6.52], [1.33, 3.43, 9.19], [0.87, 10.11, 3.66], [0.83, 3.43, 1.8], [7.24, 1.02, 9.64], [7.98, 0.9, 2.39], [9.37, 7.9, 5.45], [8.92, 10.49, 8.1], [1.92, 10.5, 0.03], [7.23, 8.02, 7.08], [2.93, 0.59, 2.32], [1.7, 7.84, 1.6], [9.41, 3.39, 2.13], [0.47, 7.63, 3.97], [9.75, 8.72, 2.8], [5.03, 4.17, 2.41], [7.12, 2.9, 0.61], [6.28, 9.53, 9.13], [5.02, 3.29, 7.18], [9.61, 1.95, 4.51], [6.65, 10.39, 3.91], [0.11, 5.87, 8.64], [10.24, 3.72, 7.16], [10.66, 6.76, 0.36], [2.07, 5.31, 11.12]], "Ta": [[7.17, 11.03, 8.3], [1.36, 3.52, 11.05], [5.68, 9.2, 0.12], [10.93, 2.48, 5.92], [2.74, 7.0, 0.36], [5.45, 8.15, 7.77], [0.62, 5.73, 4.21], [7.89, 0.57, 4.22], [5.97, 1.9, 6.26], [10.65, 7.22, 9.7], [4.68, 5.09, 6.65], [7.62, 1.07, 0.49], [1.26, 4.6, 7.63], [10.52, 9.16, 4.65], [4.06, 10.71, 6.35], [9.81, 4.94, 1.14], [5.34, 8.96, 3.85], [7.77, 6.95, 5.62], [10.88, 2.44, 2.91], [11.17, 11.21, 0.24], [7.14, 6.0, 10.18], [10.88, 10.52, 7.94], [2.67, 9.56, 9.72], [2.12, 0.08, 4.07], [5.28, 3.43, 0.77], [3.29, 0.86, 0.53]], "Ti": [[8.38, 4.36, 7.19], [11.0, 7.91, 1.91], [4.02, 5.68, 3.21]]}}, "density": {"method": "The volume that VASP's r²SCAN+rVV10 gave after the learned potential's quench.", "known_error": "It was 4% from the measured density (root mean square) in 45 oxide glasses and dense films.", "g_per_cm3": 7.02}, "thermal_conductivity": {"method": "Calculated by the harmonic theory of Allen and Feldman, in r²SCAN+rVV10 without spin, by our plane-wave PAW DFT code. That relaxed the cell's atoms again at its volume, to 0.003 eV/Å, and found its force constants by perturbation theory, at 500 eV and Γ. They were interpolated to 4×4×4 wavevectors, with the long-ranged forces of the Born charges. A mode's diffusivity sums its couplings to the others by the heat flux, and we gave that sum's delta function a Gaussian's standard deviation of 1.1 meV, which is four spacings of the lower half of the modes. The modes have Bose–Einstein statistics, and the structure is frozen at every temperature. Anharmonicity, the long free paths of sound waves, any electrons' heat and a film's interfaces are left out.", "known_error": "It usually reads low, and it failed its check on films. For about 55 bulk oxide glasses at room temperature, it gave a median 0.8 of the measured value, and 0.65 to 1.1 for eight in ten. About a quarter of those were measured as diffusivities, which we multiplied by our own heat capacities. For 19 oxide and nitride films the median was 0.8 too, but that range was 0.5 to 1.6, and it predicted the changes between one laboratory's films no better than assuming none. In–Zn and In–Ga–Zn oxides read 0.45 to 0.75, and no oxide of Hf or Zr could be checked. Other temperatures are nearly unchecked, and the cold values can be much lower still, as Si₃N₄'s was at 100 K.", "at_300_k_w_per_m_k": 0.672, "along_x_y_and_z_at_300_k_w_per_m_k": [0.596, 0.728, 0.691], "by_temperature_w_per_m_k": {"100 K": 0.36, "150 K": 0.481, "200 K": 0.565, "250 K": 0.627, "300 K": 0.672, "400 K": 0.731, "500 K": 0.766, "600 K": 0.788}}, "dielectric_response": {"method": "Perturbation theory in r²SCAN+rVV10 by our DFT code, on a shifted 2×2×2 mesh, with the ions' part from the harmonic modes at Γ. One soft mode can dominate that part in a cell.", "known_error": "These weren't themselves checked against measurements. In 356 oxide cells both constants were a median 2% above those of a method in VASP, whose static constant erred by about 25% against measured oxides. That one was 1.6 to 1.8 times too high for five of nine films with much La or Zr, and only 0.4 to 0.6 of the four highest measured constants, those of Nb₂O₅, SrTa₂O₆, LaLuO₃ and a bismuth borate.", "electronic_dielectric_constant": 4.3, "static_dielectric_constant": 22.7, "mean_born_charges_e": {"O": -2.55, "Ta": 6.36, "Ti": 5.15}}, "run_times": ["r²SCAN+rVV10 relaxation, perturbation theory with a field and Allen–Feldman sums in our DFT code (100 atoms): 596 s on 16 vCPUs (AMD EPYC)."]}